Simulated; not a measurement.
{"material": "amorphous Si₅₇Ca₄₃ oxynitride with 31% N", "nominal_atomic_percent": {"Ca": 18.23, "N": 17.86, "O": 39.75, "Si": 24.16}, "how_its_cells_were_made": "The learned potential PET-MAD-S 1.6 cooled 6 melts of about 101 atoms (starting temperature 3600 to 4200 K) at 78 to 92 K/ps, with its pressure corrected to DFT's, to 45% of their starting temperature, and then to 300 K in a few ps. VASP, in r²SCAN+rVV10 without spin, then relaxed each glass's atoms and volume at 0 K. Springs kept the hot anions from pairing. So fast a quench leaves more disorder than a real glass has, and the composition may really crystallise or unmix.", "cell": "Number 5 of 6. One cell's values scatter about the glass's.", "atoms_in_the_cell": {"Ca": 19, "N": 18, "O": 40, "Si": 24}, "structure": {"method": "A learned potential's quench, last relaxed in r²SCAN+rVV10 by our DFT code.", "cubic_cell_side_angstrom": 11.104, "positions_angstrom": {"Ca": [[7.99, 2.0, 6.09], [2.81, 4.47, 9.85], [0.16, 3.73, 1.55], [3.92, 0.05, 10.56], [0.38, 8.96, 2.33], [4.94, 6.24, 5.76], [2.81, 3.21, 4.24], [1.27, 10.52, 7.89], [10.44, 9.63, 10.31], [2.16, 6.05, 2.83], [5.09, 5.2, 1.6], [10.58, 7.19, 5.39], [3.49, 7.55, 10.7], [6.45, 1.66, 2.25], [0.66, 0.72, 4.59], [3.95, 0.58, 5.92], [7.73, 7.28, 7.27], [6.13, 9.64, 4.83], [9.65, 4.13, 8.55]], "N": [[6.31, 8.33, 2.64], [8.64, 6.79, 3.68], [4.1, 2.73, 10.75], [3.66, 9.64, 3.27], [7.41, 10.63, 6.86], [7.8, 5.2, 9.76], [1.65, 7.08, 6.65], [3.85, 0.98, 1.58], [2.97, 8.88, 8.52], [4.07, 8.7, 5.8], [10.05, 10.93, 8.06], [8.2, 6.13, 0.91], [2.1, 1.82, 8.57], [6.6, 3.61, 0.77], [8.79, 7.96, 9.4], [10.87, 6.48, 1.96], [3.14, 3.83, 2.14], [10.44, 6.19, 10.18]], "O": [[0.95, 2.52, 6.12], [6.3, 1.25, 10.79], [3.55, 2.61, 6.37], [8.05, 10.02, 3.55], [3.88, 7.18, 1.94], [3.01, 5.31, 5.07], [4.99, 5.71, 10.14], [5.79, 8.53, 7.86], [8.87, 0.41, 10.38], [6.68, 10.18, 9.61], [6.7, 7.56, 5.29], [8.2, 1.52, 3.67], [1.67, 5.54, 0.52], [1.6, 8.11, 4.04], [2.73, 1.01, 4.02], [1.19, 11.07, 10.23], [9.04, 8.53, 1.59], [5.95, 5.71, 3.66], [9.53, 0.19, 5.42], [1.61, 2.38, 0.24], [10.43, 10.96, 3.0], [2.17, 6.48, 9.28], [8.5, 2.16, 8.29], [9.42, 8.8, 6.38], [0.93, 8.19, 0.29], [6.0, 3.45, 9.12], [1.94, 10.24, 5.64], [0.35, 8.31, 8.59], [9.58, 3.5, 6.04], [7.33, 10.5, 1.12], [9.37, 3.65, 0.46], [5.26, 0.59, 3.96], [0.51, 5.04, 5.35], [6.11, 5.66, 7.62], [0.14, 2.97, 3.79], [4.81, 10.67, 7.77], [9.89, 6.26, 7.49], [10.73, 2.06, 9.59], [4.55, 9.32, 0.65], [2.02, 4.42, 7.47]], "Si": [[9.11, 10.31, 6.78], [6.37, 10.1, 8.03], [6.15, 5.1, 9.13], [3.84, 0.27, 3.08], [0.45, 6.6, 0.36], [8.0, 4.44, 0.33], [4.59, 8.64, 2.12], [2.73, 9.06, 4.77], [6.97, 6.95, 3.8], [9.22, 6.8, 2.13], [5.73, 2.84, 10.61], [9.5, 1.13, 8.97], [3.25, 2.52, 1.09], [7.33, 0.03, 10.72], [10.97, 3.53, 5.28], [1.87, 7.6, 8.21], [8.66, 6.57, 10.4], [4.22, 9.02, 7.44], [2.21, 2.79, 7.23], [1.88, 5.53, 6.21], [9.07, 0.18, 3.8], [7.67, 9.25, 2.15], [10.23, 7.2, 8.76], [1.17, 1.56, 9.96]]}}, "density": {"method": "The volume that VASP's r²SCAN+rVV10 gave after the learned potential's quench.", "known_error": "It was 4% from the measured density (root mean square) in 45 oxide glasses and dense films.", "g_per_cm3": 2.82}, "thermal_conductivity": {"method": "Calculated by the harmonic theory of Allen and Feldman, in r²SCAN+rVV10 without spin, by our plane-wave PAW DFT code. That relaxed the cell's atoms again at its volume, to 0.003 eV/Å, and found its force constants by perturbation theory, at 500 eV and Γ. They were interpolated to 4×4×4 wavevectors, with the long-ranged forces of the Born charges. A mode's diffusivity sums its couplings to the others by the heat flux, and we gave that sum's delta function a Gaussian's standard deviation of 1.3 meV, which is four spacings of the lower half of the modes. The modes have Bose–Einstein statistics, and the structure is frozen at every temperature. Anharmonicity, the long free paths of sound waves, any electrons' heat and a film's interfaces are left out.", "known_error": "It usually reads low, and it failed its check on films. For about 55 bulk oxide glasses at room temperature, it gave a median 0.8 of the measured value, and 0.65 to 1.1 for eight in ten. About a quarter of those were measured as diffusivities, which we multiplied by our own heat capacities. For 19 oxide and nitride films the median was 0.8 too, but that range was 0.5 to 1.6, and it predicted the changes between one laboratory's films no better than assuming none. In–Zn and In–Ga–Zn oxides read 0.45 to 0.75, and no oxide of Hf or Zr could be checked. Other temperatures are nearly unchecked, and the cold values can be much lower still, as Si₃N₄'s was at 100 K.", "at_300_k_w_per_m_k": 0.837, "along_x_y_and_z_at_300_k_w_per_m_k": [0.871, 0.798, 0.843], "by_temperature_w_per_m_k": {"100 K": 0.432, "150 K": 0.598, "200 K": 0.707, "250 K": 0.782, "300 K": 0.837, "400 K": 0.909, "500 K": 0.952, "600 K": 0.979}}, "dielectric_response": {"method": "Perturbation theory in r²SCAN+rVV10 by our DFT code, on a shifted 2×2×2 mesh, with the ions' part from the harmonic modes at Γ. One soft mode can dominate that part in a cell.", "known_error": "These weren't themselves checked against measurements. In 356 oxide cells both constants were a median 2% above those of a method in VASP, whose static constant erred by about 25% against measured oxides. That one was 1.6 to 1.8 times too high for five of nine films with much La or Zr, and only 0.4 to 0.6 of the four highest measured constants, those of Nb₂O₅, SrTa₂O₆, LaLuO₃ and a bismuth borate.", "electronic_dielectric_constant": 3.08, "static_dielectric_constant": 9.11, "mean_born_charges_e": {"Ca": 2.37, "N": -2.21, "O": -1.91, "Si": 2.97}}, "run_times": ["r²SCAN+rVV10 relaxation, perturbation theory with a field and Allen–Feldman sums in our DFT code (101 atoms): 418 s on 16 vCPUs (AMD EPYC)."]}